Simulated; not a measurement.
{"formula": "AgAuZn2", "space_group": "P4/mmm", "property": "electric field gradients and quadrupole couplings", "method": {"name": "r²SCAN", "program": "dft", "known_error": "These runs use's own PAW data, which differ from the ground state's."}, "notes": ["The gradients are for atoms at rest. Vzz is the tensor's principal value of largest size. A coupling is the size of eQVzz/h, for the isotope's tabulated quadrupole moment Q (Stone, IAEA, INDC(NDS)-0833, 2021).", "Spin–orbit coupling is left out, which can move the gradients at and beside Au. In our tests it moved some heavy elements' by next to nothing, and Bi's in Bi₂Se₃ by over half."], "caution": "Some of these results are doubtful; see the notes after them.", "values": {"sites": {"Ag": {"Vzz_1e21_V_per_m2": 1.65, "asymmetry": 0.0}, "Au": {"Vzz_1e21_V_per_m2": 7.1, "asymmetry": 0.0, "Vzz_axis": "along c", "isotope": "197Au", "quadrupole_coupling_size_MHz": 93.9, "highest_NQR_line_MHz": 46.9}, "Zn": {"Vzz_1e21_V_per_m2": -0.91, "asymmetry": 0.85, "isotope": "67Zn", "quadrupole_coupling_size_MHz": 2.69, "highest_NQR_line_MHz": 0.729}}}, "structure": {"cell": {"a": 4.288, "c": 3.382}, "sites": [["Ag", "1a", 0, 0, 0], ["Au", "1c", 0.5, 0.5, 0], ["Zn", "2e", 0, 0.5, 0.5]], "relaxed_in": "r²SCAN", "starting_structure": "a calculated one from the Alexandria database"}, "ground_state": {"method": "r²SCAN", "program": "dft", "energy_above_hull_meV_per_atom": 19, "magnetic_order": "none"}, "notes_on_the_results": {"notes": ["By Löwdin's projections in the DFT code, Au's d orbitals hold 9.78 electrons, and dxy + dx²−y² − (dxz + dyz)/2 − dz² is 0.00, with z along the axis of Vzz. These counts move charge from anions to cations, so they compare only between sites with like neighbours, and to about 0.03 electron. A positive imbalance makes Vzz more positive, but uneven p orbitals, which aren't counted, often outweigh it.", "The gradient at Au is less sure than the known error says. Those of linear gold(I) were 11 to 38% too small, and those of square-planar gold(III) up to 1.9 mm/s off, most of all where the measured one is near zero.", "At Ag and Zn, a coarser mesh of k-points may change the gradient by up to a quarter, or by 0.04 × 10²¹ V/m² where it is small.", "Where the asymmetry is near 1, Vzz's sign and axis say little.", "The remaining notes are on the crystal's structure and ground state.", "The crystal's relaxation began in space group Cmmm with 4 atoms in the primitive cell, and ended within 0.03 Å of the higher symmetry of space group P4/mmm.", "The crystal lies 19 meV per atom above another structure of this formula, a measured one (COD 2310025) in space group Fm-3m."]}, "run_times": {"this_property": ["r²SCAN single point with electric field gradients (4 atoms, 15,548 k-points): 90 s on 4 vCPUs (Intel Xeon).", "r²SCAN single point with electric field gradients on a coarser k-mesh as a check (4 atoms, 6,272 k-points): 30 s on 4 vCPUs (Intel Xeon).", "r²SCAN single point (4 atoms, 3,380 k-points): 37 s on 4 vCPUs (Intel Xeon).", "Together these used 10 vCPU-minutes."]}}